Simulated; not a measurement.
{"formula": "Ca2IrAl", "space_group": "R3m", "property": "plasma frequency and Fermi velocity", "method": {"name": "r²SCAN+rVV10", "program": "The DFT code and BoltzTraP2 26.3.1", "known_error": "In our tests on 28 metals, its plasma frequencies missed the measured ones by 13% in the median and were mostly too high, most of all in the magnets Fe and FeSn, at 1.7 and 2.6 times the measured."}, "notes": ["BoltzTraP2 interpolated the bands from 512 irreducible k-points. The sums over the Fermi surface are at 300 K, without spin–orbit coupling. The plasma frequency is Drude's, unscreened. All electrons are taken to have one mean free path λ, which isn't calculated. Correlations that make electrons heavier are left out."], "values": {"plasma_frequency_eV": 3.85, "rms_fermi_velocity_1e5_m_per_s": 5.18, "resistivity_times_mean_free_path_1e-16_ohm_m2": 18.4, "lowest_plasma_frequency_eV": 3.82, "highest_plasma_frequency_eV": 3.86, "resistivity_times_mean_free_path_along_best_axis_1e-16_ohm_m2": 17.3, "resistivity_times_mean_free_path_along_worst_axis_1e-16_ohm_m2": 19.1}, "structure": {"cell": {"a": 4.201, "c": 22.257}, "sites": [["Ca", "3a", 0, 0, 0], ["Ca", "3a", 0, 0, 0.1764], ["Ir", "3a", 0, 0, 0.4211], ["Al", "3a", 0, 0, 0.755]], "relaxed_in": "r²SCAN+rVV10", "starting_structure": "a calculated one from the Alexandria database"}, "ground_state": {"method": "r²SCAN+rVV10", "program": "dft", "energy_above_hull_meV_per_atom": 55, "magnetic_order": "none"}, "notes_on_the_results": {"notes": ["The plasma frequency is 3.86 eV in the ab plane and 3.82 along c, with a root mean square of 3.85. On their own k-mesh, these sums have 0.60 states per eV and atom at the Fermi level.", "The resistivity times λ is 19.1 × 10⁻¹⁶ Ω m² in the ab plane and 17.3 along c, with a harmonic mean of 18.4."]}, "run_times": {"this_property": ["r²SCAN+rVV10 single point with band energies, 2 runs (4 atoms, 400 k-points): 12 s (bands at 88 k-points) and 22 s (bands at 213 k-points) on 4 vCPUs (AMD EPYC).", "r²SCAN+rVV10 single point with band energies, 3 runs (4 atoms, 400 k-points): from 8 s (bands at 512 k-points) to 11 s (bands at 320 k-points) on 16 vCPUs (AMD EPYC), summing to 30 s.", "BoltzTraP2, band interpolation and Boltzmann transport, 3 runs (4 atoms, 3 bands): from 6 s (213 irreducible k-points) to 7 s (512 irreducible k-points) on 4 vCPUs (AMD EPYC), summing to 20 s.", "Together these used 12 vCPU-minutes."]}}